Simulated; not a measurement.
{"formula": "Zr2Ag", "space_group": "Cmcm", "property": "relaxed structure and formation energy", "method": {"name": "r²SCAN", "program": "dft", "known_error": "On alloys and other crystals with few anions or none in our tests, it missed measured formation enthalpies by 0.05 eV per atom and volumes by 1.5% on average. Its competing phases and elements may have used any of our builds. Put on one zero, their energies agreed within 0.13 meV per atom in nine of ten, but about one magnetic run in fifty ended in another state."}, "notes": ["A learned potential took the relaxation's first steps, and DFT finished it. No distortion of lower symmetry was looked for, except any that an order of spins or orbitals brings, so the crystal may be unstable against one.", "The hull is built from a list of measured and predicted phases of these elements, in the same method. Most of those were relaxed by a learned potential and then loosely by DFT, which in a few left the potential's cell as it was.", "In our tests the cohesive energies of 22 transition metals missed by 0.4 eV per atom on average, and a compound carries its elements' errors in proportion.", "The states at the Fermi level are averaged over about 0.1 eV.", "A label such as Zr1 counts that element's sites, in the structure's order.", "The formation energy is relative to ω-Zr (lower in r²SCAN than its usual form) and fcc Ag."], "structure": {"cell": {"a": 3.117, "b": 16.032, "c": 5.045}, "sites": [["Zr", "4c", 0, 0.1034, 0.25], ["Zr", "4c", 0, 0.7781, 0.25], ["Ag", "4c", 0, 0.446, 0.25]], "relaxed_in": "r²SCAN", "before_relaxation": {"source": "a calculated one from the Open Quantum Materials Database", "space_group": "Cmcm", "cell": {"a": 3.138, "b": 15.871, "c": 5.091}, "sites": [["Zr", "4c", 0, 0.1049, 0.25], ["Zr", "4c", 0, 0.7773, 0.25], ["Ag", "4c", 0, 0.4453, 0.25]]}}, "values": {"formation_energy_eV_per_atom": -0.02, "energy_above_hull_meV_per_atom": 78, "cohesive_energy_eV_per_atom": 4.77, "band_gap_eV": 0.0, "states_at_fermi_level_per_eV_per_atom": 1.05, "unenhanced_sommerfeld_coefficient_mJ_per_K2_per_mol_of_atoms": 2.47, "density_g_per_cm3": 7.65, "volume_Å3_per_atom": 21.01, "magnetic_order": "none", "dimensions_of_bonding": 3, "is_polar": false, "nearest_neighbours_Å": {"Zr–Ag": 2.97, "Zr–Zr": 3.1}, "neighbours": {"Zr1": "6 Ag (2 at 2.97 and 4 at 3.07 Å) and 6 Zr (2 at 3.12, 2 at 3.16 and 2 at 3.20 Å) [anticuboctahedron]", "Zr2": "10 Zr at 3.10 to 3.20 Å and 2 Ag at 3.11 Å [anticuboctahedron]", "Ag": "8 Zr (2 at 2.97, 4 at 3.07 and 2 at 3.11 Å) and 4 Ag (2 at 3.06 and 2 at 3.12 Å) [anticuboctahedron]"}, "lowest_mixture_of_other_formulas": [{"formula": "ZrAg", "space_group": "P4/nmm", "share_of_atoms": 0.667, "formation_energy_eV_per_atom": -0.123, "structure_is_from": "the Materials Project"}, {"formula": "Zr", "share_of_atoms": 0.333}], "energy_above_that_mixture_meV_per_atom": 62}, "measured": ["Measured on Zr2Ag (I4/mmm): volume 21.08 Å³/atom (diffraction)."], "notes_on_the_results": {"notes": ["The crystal lies 78 meV per atom above another structure of this formula, a measured one (COD 1509570) in space group I4/mmm. That structure has a formation energy of −0.097 eV per atom and 21.3 Å³ per atom, and is listed with 3 atoms in its primitive cell. On its own mesh of k-points, that structure's gap is zero in r²SCAN.", "No lower state came from starting with parallel or opposed spins."]}, "run_times": {"relaxation_and_ground_state": ["The learned potential PET-MAD, first guess at the structure, which DFT may not use (6 atoms): 9 s on 4 vCPUs (Intel Xeon).", "r²SCAN single point, 10 runs (6 atoms): from 8 s (80 k-points, spin-polarised) to 29 s (288 k-points, spin-polarised, light settings) on 4 vCPUs (Intel Xeon), summing to 3.0 min.", "r²SCAN single point, 6 runs (12 atoms, 144 k-points, spin-polarised, light settings): 11 to 25 s each on 16 vCPUs (Intel Xeon), summing to 1.9 min.", "r²SCAN relaxation (6 atoms, 336 k-points, 10 steps): 27 s on 4 vCPUs (Intel Xeon).", "r²SCAN relaxation (6 atoms, 864 k-points, 8 steps): 30 s on 16 vCPUs (Intel Xeon).", "r²SCAN single point with band energies (6 atoms, 360 k-points, bands at 291 k-points): 8 s on 16 vCPUs (Intel Xeon).", "Together these used 54 vCPU-minutes."]}}